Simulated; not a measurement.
{"formula": "MgCoO2", "space_group": "P2_1/m", "property": "magnetic ground state among collinear orders", "method": {"name": "r²SCAN+U (U = 2.3 eV on Co)", "program": "dft", "known_error": "On oxides and halides with a U in our tests, it told rightly whether a magnet has a net moment or is an antiferromagnet in 158 of 184, missed measured ordered moments by 0.3 μB on average, and gave an order to 10 of 11 that really have none. Its competing phases and elements may have used one too. Put on one zero, their energies agreed within 0.13 meV per atom in nine of ten, but about one magnetic run in fifty ended in another state."}, "notes": ["The moments are spins alone, and a site's is that within a sphere whose radius is about 0.4 of its atom's shortest bond.", "A label such as Co1 counts that element's sites, in the structure's order.", "In our tests on oxides, the gap in r²SCAN with a U missed measured ones by 0.5 eV on average, and was about as often too wide as too narrow."], "caution": "Some of these results are doubtful; see the notes after them.", "values": {"magnetic_order": "antiferromagnetic", "kind_of_order_is_decided_in_this_method": true, "net_moment_μB_per_formula_unit": 0.0, "site_moments_μB": {"Co1": [2.6, -2.6], "Co2": [2.61, -2.61], "O1": [0.03, -0.03], "O2": [0.11, -0.11], "O3": [0.04, -0.04], "O4": [0.11, -0.11]}, "list_of_orders": [{"order": "the ground state's order (spins opposed in none of the Co2–Co2 pairs at 2.98 Å, none of the Co1–Co2 pairs at 3.00 Å, half of the Co1–Co1 pairs at 3.00 Å, all of the Co1–Co2 pairs at 3.03 Å, all at 4.27 Å and all of the Co1–Co1 pairs at 5.15 Å)", "energy_meV_per_magnetic_atom": -26}, {"order": "spins opposed in none of the Co2–Co2 pairs at 2.98 Å, none of the Co1–Co2 pairs at 3.00 Å, half of the Co1–Co1 pairs at 3.00 Å, all of the Co1–Co2 pairs at 3.03 Å, all at 4.27 Å and none of the Co1–Co1 pairs at 5.15 Å", "energy_meV_per_magnetic_atom": -25}, {"order": "spins opposed in all of the Co2–Co2 pairs at 2.98 Å, none of the Co1–Co2 pairs at 3.00 Å, half of the Co1–Co1 pairs at 3.00 Å, all of the Co1–Co2 pairs at 3.03 Å, all at 4.27 Å and all of the Co1–Co1 pairs at 5.15 Å", "energy_meV_per_magnetic_atom": -20}, {"order": "parallel spins", "energy_meV_per_magnetic_atom": 0}]}, "structure": {"cell": {"a": 7.312, "b": 2.997, "c": 7.345, "beta": 109.43}, "sites": [["Mg", "2e", 0.0616, 0.25, 0.1891], ["Mg", "2e", 0.8117, 0.25, 0.4344], ["Co", "2e", 0.3124, 0.25, 0.94], ["Co", "2e", 0.5637, 0.25, 0.6857], ["O", "2e", 0.0603, 0.25, 0.685], ["O", "2e", 0.3072, 0.25, 0.439], ["O", "2e", 0.5646, 0.25, 0.1895], ["O", "2e", 0.8178, 0.25, 0.936]], "relaxed_in": "r²SCAN+U (U = 2.3 eV on Co)", "starting_structure": "a calculated one from the Materials Project"}, "ground_state": {"method": "r²SCAN+U", "program": "dft", "energy_above_hull_meV_per_atom": 4}, "notes_on_the_results": {"notes": ["By their coarse meshes of k-points, the list's energies can be several meV off.", "Spins are parallel out to 2.98 Å, and opposed in half of the Co1–Co1 pairs at 2.99 Å and in none of the Co1–Co2 pairs at 2.99 Å. The pairs that O bridges at over 140° are Co–O–Co at 4.26 Å (179°), all opposed.", "This is the lowest state found from 27 collinear starts. The list's distances and energies, per Co, are from rougher runs with fewer k-points, on the structure relaxed from parallel spins. With the two compared states relaxed and with the full k-points, this state lies 26 meV per Co below parallel spins. The list leaves out further states, from −19.7 up.", "The electrons with a U may settle in several states, and this is the lowest that a search found in this cell."]}}